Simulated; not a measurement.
{"material": "amorphous In₅₅Zn₃₅W₁₀ oxide", "family": "amorphous oxide semiconductors", "design": {"base": "In", "second": "Zn", "second_percent": 35, "third": "W", "third_percent": 10, "fourth": null, "fourth_percent": 0}, "nominal_atomic_percent": {"In": 22.22, "O": 59.6, "W": 4.04, "Zn": 14.14}, "method": "One cell of this glass, which learned potentials quenched from the melt and DFT then relaxed. One cell's values scatter about the glass's. Springs kept the hot anions from pairing. So fast a quench leaves more disorder than a real glass has, and the composition may really crystallise or unmix. VASP then calculated the cells in r²SCAN+rVV10 at one k-point, without spin. A cell counts as relaxed if no force is over 0.15 eV/Å. A learned potential proposes how the ions follow a strain or a field, and directions in which it slides are pinned. That can leave one cell's modulus a fifth too high. The moduli are Voigt's averages, an upper bound. Neighbours are counted within 1.32 times the cation's usual distance to its three nearest anions, and their means are over the cations. The mean bond length averages each kind of bond's median. The formation energy is from the elements' crystals and molecules, whose runs had their own cutoff and k-meshes, with no correction. The electrons' responses are plain r²SCAN's. The spectrum is of independent electrons on a finer mesh, with the empty bands raised by HSE06's shift. Tauc's line is fitted where α is 30,000 to 200,000 per cm, and no gap is given where it ends well below the cells' lowest transitions. The index is at 633 nm, from ε∞ in a finite field, with that spectrum's dispersion.", "check_against_measurements": {"summary": "Against measurements on dense films and bulk glasses of oxides and oxynitrides, this method's mean error, and its root-mean-square error in a change, were: density 1% low and 5% (45 cases); Young's modulus 18% low and 21% (29 cases); index 1% high and 3% (34 cases); dielectric constant κ 3% low and 37% (76 cases); Tauc gap 13% low and 23% (31 cases, and 1 with no value). Over amorphous materials of all sorts, they were 1% high and 2% for 50 bond lengths, and 1% high and 13% for 53 coordination numbers. No formation energy or thermal conductivity was compared.", "properties": {"density": {"bar": "met", "least_change_taken_as_resolved": "12%"}, "Young's modulus": {"bar": "missed, with an error in a change of 21% (23% among films), against a bar of 11% and 64% for predicting no change", "least_change_taken_as_resolved": "26%"}, "refractive index": {"bar": "missed, with an error in a change of 4.1% among films, against a bar of 3.5% and 19% for predicting no change", "least_change_taken_as_resolved": "7%"}, "dielectric constant κ": {"bar": "missed, with an error in a change of 37% (45% among films), against a bar of 15% and 90% for predicting no change", "least_change_taken_as_resolved": "57%"}, "mean bond length": {"bar": "missed, with an error in a change of 2.7% among films, against a bar of 2% and 22% for predicting no change", "least_change_taken_as_resolved": "4%"}, "mean coordination number": {"bar": "missed, with an error in a change of 13% (15% among films), against a bar of 10% and 69% for predicting no change", "least_change_taken_as_resolved": "17%"}}}, "atoms_in_the_cell": {"In": 22, "O": 59, "W": 4, "Zn": 14}, "density_g_per_cm3": 6.654, "youngs_modulus_gpa": 97.014, "mean_coordination": 5.125, "mean_bond_length_angstrom": 2.079, "formation_energy_ev_per_atom": -1.796, "bulk_modulus_gpa": 91.218, "shear_modulus_gpa": 36.671, "failures": [], "structure_from_the_learned_potential": {"cubic_cell_side_angstrom": 10.876, "positions_angstrom": {"In": [[1.754, 2.051, 1.717], [8.918, 1.426, 8.249], [1.303, 2.926, 7.913], [0.724, 6.487, 9.122], [8.678, 1.957, 2.16], [8.649, 9.073, 9.033], [4.758, 5.278, 3.624], [5.469, 2.311, 2.741], [2.205, 7.337, 3.955], [5.313, 8.427, 4.036], [6.991, 6.607, 6.511], [5.967, 10.655, 7.207], [3.819, 1.706, 5.457], [10.52, 7.512, 6.414], [7.086, 3.09, 5.5], [7.721, 8.884, 1.416], [8.39, 6.425, 3.583], [3.124, 0.165, 10.028], [7.678, 10.427, 4.178], [0.994, 5.226, 1.611], [6.782, 3.335, 10.836], [3.236, 5.443, 6.956]], "O": [[5.551, 4.298, 1.881], [8.618, 8.668, 3.337], [0.139, 0.97, 7.213], [2.262, 7.421, 7.156], [8.763, 7.004, 5.557], [5.117, 3.43, 4.542], [3.539, 9.269, 0.93], [7.255, 1.963, 9.341], [4.125, 0.961, 3.557], [10.616, 5.733, 10.799], [9.725, 0.042, 9.664], [1.463, 1.26, 4.938], [5.157, 5.918, 7.348], [10.551, 8.455, 8.281], [7.642, 6.735, 1.604], [10.485, 5.7, 3.172], [8.784, 3.601, 0.863], [5.63, 1.843, 6.701], [8.088, 4.372, 4.118], [3.042, 5.562, 0.748], [7.272, 1.573, 3.814], [2.146, 7.676, 10.113], [10.682, 5.754, 7.434], [0.682, 8.338, 4.88], [6.972, 9.373, 10.41], [8.876, 2.132, 6.233], [2.797, 1.967, 8.97], [6.58, 1.614, 1.126], [1.391, 3.527, 0.248], [1.662, 7.35, 1.951], [6.227, 6.586, 4.482], [4.881, 7.177, 10.83], [3.85, 10.675, 6.385], [7.407, 7.538, 8.327], [10.211, 3.128, 8.725], [6.084, 9.738, 2.602], [9.702, 8.793, 0.28], [0.135, 3.457, 5.826], [10.679, 1.495, 1.02], [1.856, 3.694, 2.942], [7.536, 4.532, 7.087], [2.835, 3.31, 6.42], [4.957, 3.71, 9.649], [9.752, 10.741, 4.863], [3.532, 8.475, 5.155], [10.117, 2.229, 3.704], [8.792, 10.81, 1.6], [2.915, 5.571, 4.829], [1.176, 10.46, 10.523], [2.267, 9.865, 8.227], [4.771, 8.626, 7.894], [5.032, 0.25, 9.157], [7.134, 5.312, 10.209], [2.145, 4.876, 8.654], [3.465, 1.181, 0.978], [0.529, 10.008, 2.202], [7.948, 10.509, 7.658], [4.137, 7.16, 2.733], [6.403, 9.492, 5.49]], "W": [[3.135, 7.466, 0.699], [10.609, 1.428, 5.362], [10.53, 10.403, 0.684], [3.286, 8.989, 7.01]], "Zn": [[10.394, 3.226, 10.65], [4.292, 10.594, 2.093], [6.19, 4.837, 8.556], [4.77, 2.17, 8.494], [5.973, 5.911, 0.877], [5.909, 7.925, 9.427], [9.997, 4.147, 4.162], [3.108, 4.072, 10.242], [9.465, 4.3, 7.238], [8.783, 5.681, 0.333], [1.803, 3.866, 4.806], [10.44, 9.23, 3.657], [6.597, 0.413, 10.379], [0.407, 10.308, 8.509]]}}, "structure_relaxed_by_dft": {"cubic_cell_side_angstrom": 10.851, "positions_angstrom": {"In": [[1.745, 2.037, 1.717], [8.907, 1.426, 8.23], [1.299, 2.917, 7.897], [0.715, 6.472, 9.097], [8.641, 1.974, 2.171], [8.637, 9.051, 9.016], [4.716, 5.25, 3.605], [5.415, 2.278, 2.712], [2.191, 7.336, 3.948], [5.305, 8.399, 4.025], [6.965, 6.613, 6.483], [5.962, 10.62, 7.191], [3.793, 1.696, 5.451], [10.502, 7.505, 6.393], [7.056, 3.075, 5.472], [7.71, 8.861, 1.415], [8.366, 6.397, 3.57], [3.14, 0.161, 10.027], [7.66, 10.401, 4.158], [0.995, 5.219, 1.615], [6.755, 3.329, 10.813], [3.221, 5.432, 6.95]], "O": [[5.512, 4.27, 1.86], [8.598, 8.629, 3.336], [0.138, 0.97, 7.206], [2.235, 7.399, 7.136], [8.753, 6.965, 5.541], [5.078, 3.404, 4.515], [3.52, 9.281, 0.887], [7.249, 1.968, 9.319], [4.131, 0.903, 3.581], [10.584, 5.696, 10.77], [9.691, 0.037, 9.661], [1.48, 1.259, 4.945], [5.143, 5.91, 7.316], [10.532, 8.429, 8.275], [7.617, 6.72, 1.6], [10.476, 5.693, 3.178], [8.749, 3.616, 0.878], [5.623, 1.835, 6.678], [8.063, 4.332, 4.063], [3.026, 5.554, 0.752], [7.236, 1.565, 3.81], [2.139, 7.653, 10.081], [10.675, 5.74, 7.395], [0.696, 8.361, 4.883], [6.966, 9.341, 10.385], [8.862, 2.118, 6.199], [2.785, 1.953, 8.958], [6.566, 1.601, 1.12], [1.386, 3.514, 0.262], [1.644, 7.353, 1.945], [6.209, 6.548, 4.452], [4.862, 7.162, 10.803], [3.839, 10.652, 6.381], [7.416, 7.511, 8.303], [10.184, 3.133, 8.702], [6.076, 9.709, 2.592], [9.69, 8.785, 0.317], [0.146, 3.448, 5.831], [10.627, 1.51, 1.019], [1.912, 3.688, 2.934], [7.506, 4.522, 7.04], [2.838, 3.31, 6.415], [4.946, 3.695, 9.624], [9.734, 10.707, 4.84], [3.529, 8.459, 5.138], [10.119, 2.226, 3.686], [8.767, 10.791, 1.63], [2.901, 5.577, 4.821], [1.184, 10.473, 10.515], [2.277, 9.837, 8.231], [4.774, 8.586, 7.867], [5.034, 0.243, 9.136], [7.109, 5.304, 10.179], [2.131, 4.861, 8.645], [3.493, 1.219, 0.996], [0.566, 10.044, 2.223], [7.951, 10.48, 7.625], [4.123, 7.152, 2.704], [6.406, 9.442, 5.486]], "W": [[3.126, 7.459, 0.698], [10.582, 1.415, 5.348], [10.512, 10.408, 0.703], [3.279, 8.961, 6.993]], "Zn": [[10.357, 3.278, 10.618], [4.282, 10.553, 2.092], [6.175, 4.823, 8.522], [4.747, 2.163, 8.46], [5.947, 5.899, 0.884], [5.9, 7.895, 9.396], [9.977, 4.141, 4.185], [3.104, 4.053, 10.223], [9.428, 4.312, 7.228], [8.752, 5.674, 0.333], [1.794, 3.866, 4.798], [10.42, 9.196, 3.624], [6.593, 0.407, 10.357], [0.426, 10.288, 8.507]]}}, "run_times": ["melt and quench on the learned potential PET-MAD-S 1.6 (with VASP's single points, to correct its pressure), 6 runs (99 atoms): 3,178 to 6,470 s each on 16 vCPUs (AMD EPYC).", "r²SCAN+rVV10 relaxation in VASP, 6 runs (99 atoms): 925 to 7,941 s each on 16 vCPUs (AMD EPYC, Intel Xeon).", "r²SCAN response to a field in VASP, 4 runs (99 atoms): 1,985 to 4,456 s each on 16 vCPUs (AMD EPYC, Intel Xeon).", "r²SCAN+rVV10 force constants in VASP, 4 runs (99 atoms): 1,449 to 3,118 s each on 16 vCPUs (AMD EPYC, Intel Xeon).", "r²SCAN+rVV10 elastic constants in VASP, 5 runs (99 atoms): 2,706 to 4,341 s each on 16 vCPUs (AMD EPYC, Intel Xeon).", "HSE06 levels in VASP, 4 runs (99 atoms): 310 to 383 s each on 16 vCPUs (AMD EPYC).", "r²SCAN optical spectrum in VASP, 4 runs (99 atoms): 1,165 to 2,789 s each on 16 vCPUs (AMD EPYC, Intel Xeon).", "r²SCAN+rVV10 elastic constants in VASP, with no result: 7,350 s on 16 vCPUs (Intel Xeon)."]}